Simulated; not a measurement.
{"title": "As₂(g) → As₂*, on InAs(110)", "sort": "adsorption of a growth species", "process": "epitaxy on InAs from the vapour, or its doping, pretreatment or contamination", "equation": "As₂(g) → As₂*", "surface": "InAs(110): unreconstructed, and the face of cleavage rather than the usual one of growth. It is clean. In the equation, * marks a group on the surface.", "molecules": ["diarsenic"], "series": [{"series": "adsorption of a growth species, as the crystal changes (reaction: As₂(g) → As₂*; face: (110); cover: none)", "what_changes": "the crystal", "here": "InAs"}, {"series": "adsorption of a growth species, as the reaction changes (crystal: InAs; face: (110); cover: none)", "what_changes": "the reaction", "here": "As₂(g) → As₂*"}, {"series": "adsorption of a growth species, as the face changes (reaction: As₂(g) → As₂*; crystal: InAs; cover: none)", "what_changes": "the face", "here": "(110)"}], "method": {"slab": "The slab has 5 atomic layers, and was built at the bulk's r²SCAN+rVV10 lattice constants. Its lowest layer is held, as is the underside's ending of H. The top's reconstruction and cover were chosen, and weren't tested against others. For this record DFT relaxed all but the 24 held atoms of the slab's 72 (In₃₀As₃₀H₁₂), in a periodic cell of 12.90 by 12.17 Å at 90° (1.57 nm²) that is 25 Å high.", "dft": "Plane-wave PAW DFT in our DFT code, with a cutoff of 510 eV (around which the plane waves fade out), a 2×2 mesh of k-points shifted from Γ by 0.5 and 0.5 of a step, Gaussian smearing of 0.02 eV and a dipole correction. Each gas is one molecule in a box, at the same cutoff. Structures were converged on r²SCAN+rVV10's own forces, to 0.03 eV/Å unless a doubt says otherwise, by our optimiser, in which a learned potential only chooses the next point. Each energy is then a single point with a search for lower electronic states, magnetic ones included. The values in HSE06-D3(BJ), rev-vdW-DF2, RPBE and ωB97M-V are such single points on r²SCAN+rVV10's structures, and not those methods' own minima or saddles. RPBE has no dispersion term, so can put a state that dispersion binds, as it does a large adsorbed molecule, far too high.", "search": "Where a state's sites or forms were searched, that was done with the potential PET-MAD (PET-MAD-S 1.6, learned from r²SCAN without spin), with D3(BJ) added. DFT relaxed the lowest few, and its lowest is given, passing over any that were seen to have split or swapped atoms. A lower form may exist."}, "known_errors": ["This sort of step hasn't been checked against measurements. Where 17 of our saddles' energies from the gas were set against experiments, mostly for small molecules on silicon and metals, r²SCAN+rVV10 was off by 0.38 eV on average (70% of their mean size), and too low in 16. On the same structures the error was 0.30 eV (55%) in rev-vdW-DF2, 0.28 eV (51%) in RPBE.", "On our structures, mostly of non-metals, VASP's single points repeated 133 of r²SCAN+rVV10's barriers to 0.008 eV on average (1% of their mean size), and 159 reaction energies to 0.012 eV (1%). A finer k-mesh moved such values by under 0.01 eV on average (under 1%), and by 0.17 eV at most.", "Energies are electronic ones, extrapolated to no smearing, with no zero-point, thermal or entropy terms and no spin–orbit coupling. They hold for this slab and coverage, and the slab's size wasn't varied for this case."], "doubts": ["Some of these results are doubtful; see the notes after them."], "values": [{"quantity": "adsorption energy", "definition": "The energy with the molecule in the lowest place that was found, less that of the surface and the molecule apart, so it's negative where it binds. No path from the gas was calculated.", "eV": {"r²SCAN+rVV10": -1.26, "HSE06-D3(BJ)": -1.64, "rev-vdW-DF2": -1.13, "RPBE": -0.32, "ωB97M-V": -0.92}, "agreement": "The slab's 4 methods with dispersion agree on the sign, and span 0.72 eV, or 57% of r²SCAN+rVV10's value. RPBE, without dispersion, has the same sign as r²SCAN+rVV10."}], "states": {"about": "All of these are r²SCAN+rVV10's, unless a key names another method. An atom's number is its place in the cell, and a bonded neighbour is any atom within about 1.3 times the sum of the covalent radii, which at a saddle can be a mere contact. Bader's charges are left out where their basins were doubtful, and on a slab with covalent bonds between like atoms, where their signs can mislead. Löwdin's are on another scale, and are too positive by the electrons that their orbitals miss, as their mean shows. A slab's gap and edges are those of the whole thin slab at its k-points, surface states and underside included, so they aren't the material's own. Those points omit Γ, so they can overstate even the slab's gap, and serve only to compare states. Where a molecule has no bound empty level, its LUMO is a state of its box. The dipole is the whole cell's, and is positive where its positive end is on top.", "each": [{"state": "the surface", "formula": "In₃₀As₃₀H₁₂", "forms_relaxed_by_dft": 1, "loewdin_charges_e": {"mean of all atoms": 0.02}, "gap_eV": {"r²SCAN+rVV10": 1.79, "HSE06-D3(BJ)": 2.13}, "band_edges_from_the_vacuum_eV": {"r²SCAN+rVV10": {"highest_filled": -5.36, "lowest_empty": -3.57}, "HSE06-D3(BJ)": {"highest_filled": -5.51, "lowest_empty": -3.38}}, "dipole_e_Å": 0.12}, {"state": "As₂ in the gas", "formula": "As₂", "bonded_neighbours_Å": {"As1": "As2 2.09", "As2": "As1 2.09"}, "loewdin_charges_e": {"As1": 0.06, "As2": 0.06, "mean of all atoms": 0.06}, "homo_lumo_gap_eV": {"r²SCAN+rVV10": 3.47, "HSE06-D3(BJ)": 4.04}}, {"state": "As₂ on the surface", "formula": "In₃₀As₃₂H₁₂", "forms_relaxed_by_dft": 8, "bonded_neighbours_Å": {"As73": "As74 2.39, As21 2.55, In9 2.61", "As74": "As73 2.39, As11 2.49, In8 2.90"}, "loewdin_charges_e": {"As73": -0.01, "As74": -0.05, "mean of all atoms": 0.02}, "gap_eV": {"r²SCAN+rVV10": 1.37, "HSE06-D3(BJ)": 1.72}, "band_edges_from_the_vacuum_eV": {"r²SCAN+rVV10": {"highest_filled": -5.22, "lowest_empty": -3.85}, "HSE06-D3(BJ)": {"highest_filled": -5.37, "lowest_empty": -3.65}}, "dipole_e_Å": 0.05, "positions_Å": "In8 4.72 6.08 15.87; In9 8.65 5.19 16.15; As11 6.27 10.32 15.95; As21 8.54 7.62 13.95; As73 8.45 7.77 16.49; As74 6.21 8.18 17.22"}]}, "notes_on_the_results": {"doubts": ["As DFT relaxed the state “As₂ on the surface”, In8–As74 and As21–As73 formed, and In9–As74 parted."]}, "run_times": ["relaxations with the learned potential PET-MAD and D3(BJ) (74 atoms): 140 s on 8 vCPUs (AMD EPYC).", "r²SCAN+rVV10 relaxation in our DFT code, with the learned potential PET-MAD choosing the steps, 9 runs (72 to 74 atoms): 105 to 315 s each on 16 vCPUs (AMD EPYC, Intel Xeon).", "r²SCAN+rVV10 single point in our DFT code, with a search for lower electronic states, 9 runs (72 to 74 atoms): 147 to 381 s each on 16 vCPUs (AMD EPYC, AMD EPYC 9755, Intel Xeon, Intel Xeon 6975P-C).", "rev-vdW-DF2 single point in our DFT code, with a search for lower electronic states, 2 runs (72 to 74 atoms): 142 to 171 s each on 16 vCPUs (AMD EPYC, Intel Xeon Platinum 8488C).", "RPBE single point in our DFT code, with a search for lower electronic states, 2 runs (72 to 74 atoms): 115 to 272 s each on 16 vCPUs (AMD EPYC 9755, Intel Xeon).", "HSE06-D3(BJ) single point in our DFT code, with a search for lower electronic states (72 atoms): 1,589 s on 16 vCPUs (Intel Xeon Platinum 8488C).", "ωB97M-V single point in our DFT code, with a search for lower electronic states (72 atoms): 4,338 s on 16 vCPUs (Intel Xeon 6975P-C).", "r²SCAN+rVV10 relaxation of a molecule in our DFT code, with the learned potential PET-MAD choosing the steps (2 atoms): 14 s on 8 vCPUs (AMD EPYC).", "r²SCAN+rVV10 single point of a molecule in our DFT code, with a search for lower electronic states (2 atoms): 20 s on 8 vCPUs (AMD EPYC).", "rev-vdW-DF2 single point of a molecule in our DFT code, with a search for lower electronic states (2 atoms): 10 s on 8 vCPUs (AMD EPYC).", "RPBE single point of a molecule in our DFT code, with a search for lower electronic states (2 atoms): 8 s on 8 vCPUs (AMD EPYC).", "HSE06-D3(BJ) single point of a molecule in our DFT code, with a search for lower electronic states (2 atoms): 11 s on 8 vCPUs (AMD EPYC).", "ωB97M-V single point of a molecule in our DFT code, with a search for lower electronic states (2 atoms): 32 s on 8 vCPUs (AMD EPYC).", "HSE06-D3(BJ) single point in our DFT code, with a search for lower electronic states (74 atoms): 29 s on one H100.", "ωB97M-V single point in our DFT code, with a search for lower electronic states (74 atoms): 74 s on one H100."]}